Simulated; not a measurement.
{"formula": "Sc3Mg2Ag4", "space_group": "P-3m1", "property": "Bader charges", "method": {"name": "r²SCAN, with Bader's analysis of the density", "program": "our DFT code", "known_error": "In our tests on over 100 crystals, our DFT code's and VASP's mean charges of an element differed by 0.01 e in the median, and by about 0.3 e at most, in perchlorates, where our DFT code's match a calculation with all the electrons."}, "notes": ["Sites are numbered by element in the order of the structure's list, and are given only where an element's atoms differ by 0.05 e or more.", "A Bader charge is not an oxidation state: in a salt it's usually smaller, and in an alloy it also counts how the atoms share the space.", "Our own script averages the atoms' charges, and gives any maximum of the density on a bond between two like atoms of a non-metal or metalloid to those atoms.", "Electrons between the atoms, as in an electride, count as an atom's unless the density has a maximum there."], "values": {"mean_charges_e": {"Sc": 1.36, "Mg": 1.46, "Ag": -1.75}, "charges_of_unlike_sites_e": {"Sc1": 1.57, "Sc2": 1.26, "Ag1": -2.03, "Ag2": -1.47}, "mean_basin_volumes_Å3": {"Sc": 13.5, "Mg": 7.0, "Ag": 30.5}}, "structure": {"cell": {"a": 4.781, "c": 8.912}, "sites": [["Sc", "1a", 0, 0, 0], ["Sc", "2d", "1/3", "2/3", 0.4121], ["Mg", "2d", "1/3", "2/3", 0.7786], ["Ag", "2c", 0, 0, 0.3378], ["Ag", "2d", "1/3", "2/3", 0.0929]], "relaxed_in": "r²SCAN", "starting_structure": "a calculated one from the Alexandria database"}, "ground_state": {"method": "r²SCAN", "program": "our DFT code", "energy_above_hull_meV_per_atom": 41, "magnetic_order": "none"}, "run_times": {"this_property": ["Our DFT code, r²SCAN single point with Bader charges (9 atoms, 576 k-points): 23 s on 4 vCPUs (AMD EPYC)."]}}